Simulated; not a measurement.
{"formula": "PrPdGa", "space_group": "Pnma", "property": "optical response and colour of a metal", "method": {"name": "r²SCAN", "program": "our DFT code", "known_error": "In our tests on 21 metals, its reflectance near 633 nm missed the measured one by 4 percentage points in the median, but by 19 to 28 in copper, TiN and AuAl₂, and in an earlier test by 38 in VN."}, "notes": ["The spectrum is that of independent particles, without local fields or spin–orbit coupling. The free electrons' damping isn't calculated, but taken as 0.1 eV. The transitions between bands are smeared by 0.1 eV, and their lifetimes, which would smooth peaks and dips, are left out.", "A reflectance is a flat surface's at normal incidence, and the colour is that of its mirror reflection in daylight. They and ε are means over polarisations. The film is free-standing and has that mean ε, and the sunlight is AM1.5G. The sphere is far smaller than the wavelength, and a value for a range is a mean over photon energy.", "The 4f electrons of Pr are held in the core, so every transition from or to them is missing.", "The lowest plasmon is taken as the first energy at which ε₁ rises through zero with an ε₂ under 2, or under 5 if that zero is sharp. The strongest peak of energy loss can lie far higher. Over 8 eV ε₁ often grazes zero, so the plasmon can be many eV wide, and another zero could have counted. Its energy hasn't been tested against measurement.", "The remaining notes are on the crystal's structure and ground state.", "Pr is calculated as trivalent, with its 4f electrons held in the core, so their moment and levels are left out. Its PAW file is pslibrary's, regenerated with an added f projector that was set by agreement with VASP."], "caution": "The crystal's structure or ground state is in some doubt; see the notes after the results.", "values": {"unscreened_plasma_energy_of_free_electrons_eV": 3.18, "least_unscreened_plasma_energy_over_polarisations_eV": 2.8, "polarisation_of_plasmon_and_onset": "along b", "lowest_plasmon_eV": 12.79, "interband_onset_eV": null, "reflectance_percent": {"450 nm": 42, "550 nm": 49, "633 nm": 59, "650 nm": 59}, "permittivity_at_633_nm": {"ε1": -5.5, "ε2": 15}, "interband_ε2": {"0.5 eV": 98, "0.75 eV": 67, "1 eV": 47, "1.25 eV": 34, "1.5 eV": 20, "2 eV": 14, "3 eV": 10, "5 eV": 6.9}, "plasmonic_quality_−ε1/ε2_at_633_nm": 0.36, "colour_CIELAB": {"L*": 77, "a*": 5, "b*": 8, "C*": 10}, "sunlight_absorbed_by_an_opaque_piece_percent": 39, "daylight_through_a_10_nm_film_percent": 34, "width_of_hyperbolic_range_eV": 0.0, "absorption_of_a_small_sphere_in_water_um2_per_um3": {"400 to 700 nm": 22, "700 to 1350 nm": 5.1}, "mean_interband_ε2_from_800_to_2500_nm": 50}, "structure": {"cell": {"a": 7.253, "b": 4.584, "c": 7.663}, "sites": [["Pr", "4c", 0.0229, 0.25, 0.1968], ["Pd", "4c", 0.2941, 0.25, 0.9068], ["Ga", "4c", 0.1737, 0.25, 0.5795]], "relaxed_in": "r²SCAN", "starting_structure": "a calculated one from the Materials Project"}, "ground_state": {"method": "r²SCAN", "program": "our DFT code", "energy_above_hull_meV_per_atom": 0, "magnetic_order_without_4f_moments": "none"}, "notes_on_the_results": {"notes": ["The free electrons' plasma energy is 3.18 eV (3.2 along a, 3.5 along b and 2.8 along c). The plasmon is given for light polarised along b, where the crystal conducts best. That polarisation's ε₁ first rises through zero at 2.29 eV, but with an ε₂ of 8.0 that is too damped to count as a plasmon. The lowest zero that is sharp, or has little loss, is the plasmon at 12.79 eV.", "Up to 8 eV, the mean ε₂ of the transitions between bands has a local peak of 4.8 at 7.0 eV. For light polarised along b, the ε₂ of the transitions between bands is already over 1 at 0.3 eV, the lowest energy that is looked at, so no onset is given. A clear window, in which it stays under 1 just above the plasmon, is looked for only where the plasmon lies under 5 eV.", "At 633 nm, depending on the polarisation, it reflects 62% along a, 57% along b and 58% along c, a contrast of 5 points.", "The absorption of a small sphere of it in water has no strong, clear peak between 0.5 and 5 eV, but rises to 78 μm² per μm³ by 5 eV. The sphere's plasmon needs ε₁ near −3.5 and a small ε₂.", "From 2.30 eV to 3.14 eV, ε₁ is negative for one polarisation and positive for another, and that is the widest of several such stretches. But to count as hyperbolic it has to be larger in size than ε₂ in both, and no such range is 0.05 eV wide. Within that stretch it comes nearest at 2.92 eV, where ε is 2.5 + 11i along a, 2.4 + 8.7i along b and −2.8 + 10i along c.", "The remaining notes are on the crystal's structure and ground state.", "Learned potentials relaxed some other structures of this formula and put them higher, and DFT didn't calculate them, so one may still be lower."]}, "run_times": {"this_property": ["Our DFT code, r²SCAN single point with independent-particle optics (12 atoms, 224 k-points, 113 empty bands): 53 min on 4 vCPUs (AMD EPYC)."]}}